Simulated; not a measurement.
{"formula": "HoNiBi", "space_group": "F-43m", "property": "band gap under pressure", "method": {"name": "r²SCAN, from cells of slightly less and more volume with the shape and atoms relaxed, at 0 K", "program": "our DFT code", "known_error": "In our tests of r²SCAN on nine mostly stiff crystals without moments, the gap's dE/d ln V was on average 1.0 eV from the measured one and its dE/dP 7 meV per GPa, though a soft crystal's error per GPa can be many times that; none of those tests used our PAW files with 4f in the core."}, "notes": ["With 4f held in the core, the band edges are those of the other electrons, and the real crystal may have a 4f level between them.", "The slopes leave out spin–orbit coupling, which can change them.", "The remaining notes are on the crystal's structure and ground state.", "Ho is calculated as trivalent, with its 4f electrons held in the core, so their moment and levels are left out. Its PAW file is pslibrary's, regenerated with an added f projector that was set by agreement with VASP.", "Without spin–orbit coupling, the gap in r²SCAN of a compound of Pb, Bi or Po can be far wider than the real one, as it is in PbTe and Bi₂Te₃.", "The ground state's values with spin–orbit coupling are our DFT code's without it, plus the changes that VASP finds in r²SCAN, since our DFT code can't add it with our PAW files that hold 4f electrons in the core."], "caution": "Some of these results are doubtful; see the notes after them.", "values": {"gap_slope_with_pressure_meV_per_GPa": 3.8, "gap_slope_with_log_volume_eV": -0.35, "least_direct_gap_slope_with_log_volume_eV": -8.54, "hydrostatic_bulk_modulus_GPa": 91.2}, "structure": {"cell": {"a": 6.407}, "sites": [["Ho", "4a", 0, 0, 0], ["Ni", "4c", 0.25, 0.25, 0.25], ["Bi", "4b", 0.5, 0.5, 0.5]], "relaxed_in": "r²SCAN", "starting_structure": "a calculated one from the Materials Project"}, "ground_state": {"method": "r²SCAN", "program": "our DFT code", "energy_above_hull_meV_per_atom": 0, "band_gap_eV": 0.3, "band_gap_with_spin_orbit_eV": 0.24, "magnetic_order_without_4f_moments": "none"}, "notes_on_the_results": {"notes": ["With 1% less and more volume (steps of 0.01 in ln V), and the shape and atoms relaxed, the pressure changes by +0.93 and −0.89 GPa, which is a bulk modulus of 91.2 GPa.", "The r²SCAN gap changes by +3 meV when squeezed and by −4 meV when stretched, so dE/d ln V is −0.35 eV and dE/dP is 3.8 meV per GPa.", "The least direct gap changes by +86 meV when squeezed and by −85 meV when stretched, so its dE/d ln V is −8.54 eV and its dE/dP is 93.6 meV per GPa.", "A slope of under 1 eV in the volume is within the method's error, so even its sign is unsure.", "The remaining notes are on the crystal's structure and ground state.", "The ground state's band edges weren't searched for again with spin–orbit coupling, so its gap with that may be too wide."]}, "run_times": {"this_property": ["Our DFT code, r²SCAN relaxation in a fixed cell, 3 runs (3 atoms, 8×8×8 k-mesh, 1 step): 7 to 9 s each on 4 vCPUs (AMD EPYC), summing to 24 s.", "Our DFT code, r²SCAN single point with band energies, 2 runs (3 atoms, 7×7×7 k-mesh, bands at 72 k-points): 6 to 7 s each on 4 vCPUs (AMD EPYC).", "Together these used 2.5 vCPU-minutes."]}}